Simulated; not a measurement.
{"formula": "BaAg4Zn4", "space_group": "I4/m", "property": "plasma frequency and Fermi velocity", "method": {"name": "r²SCAN", "program": "The DFT code and BoltzTraP2 26.3.1", "known_error": "In our tests on 28 metals, its plasma frequencies missed the measured ones by 13% in the median and were mostly too high, most of all in the magnets Fe and FeSn, at 1.7 and 2.6 times the measured."}, "notes": ["BoltzTraP2 interpolated the bands from 1076 irreducible k-points. The sums over the Fermi surface are at 300 K, without spin–orbit coupling. The plasma frequency is Drude's, unscreened. All electrons are taken to have one mean free path λ, which isn't calculated. Correlations that make electrons heavier are left out."], "values": {"plasma_frequency_eV": 4.72, "rms_fermi_velocity_1e5_m_per_s": 6.93, "resistivity_times_mean_free_path_1e-16_ohm_m2": 17.1, "lowest_plasma_frequency_eV": 4.23, "highest_plasma_frequency_eV": 5.59, "resistivity_times_mean_free_path_along_best_axis_1e-16_ohm_m2": 13.0, "resistivity_times_mean_free_path_along_worst_axis_1e-16_ohm_m2": 20.3}, "structure": {"cell": {"a": 9.192, "c": 4.515}, "sites": [["Ba", "2a", 0, 0, 0], ["Ag", "8h", 0.1205, 0.4108, 0], ["Zn", "8h", 0.2218, 0.6755, 0]], "relaxed_in": "r²SCAN", "starting_structure": "a calculated one from the Alexandria database"}, "ground_state": {"method": "r²SCAN", "program": "dft", "energy_above_hull_meV_per_atom": 67, "magnetic_order": "none"}, "notes_on_the_results": {"notes": ["The plasma frequency is 4.23 eV in the ab plane and 5.59 along c, with a root mean square of 4.72. On their own k-mesh, these sums have 0.38 states per eV and atom at the Fermi level.", "The resistivity times λ is 20.3 × 10⁻¹⁶ Ω m² in the ab plane and 13.0 along c, with a harmonic mean of 17.1."]}, "run_times": {"this_property": ["r²SCAN single point with band energies (9 atoms, 320 k-points, bands at 56 k-points): 23 s on 4 vCPUs (AMD EPYC).", "r²SCAN single point with band energies, 6 runs (9 atoms, 320 k-points): from 12 s (bands at 143 k-points) to 32 s (bands at 320 k-points) on 16 vCPUs, summing to 1.9 min.", "BoltzTraP2, band interpolation and Boltzmann transport, 4 runs (9 atoms, 5 bands): from 10 s (56 irreducible k-points) to 17 s (1,076 irreducible k-points) on 4 vCPUs (AMD EPYC), summing to 52 s.", "Together these used 36 vCPU-minutes."]}}